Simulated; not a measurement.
{"formula": "MgHf", "space_group": "P-3m1", "property": "optical response and colour of a metal", "method": {"name": "r²SCAN", "program": "dft", "known_error": "In our tests on 21 metals, its reflectance near 633 nm missed the measured one by 4 percentage points in the median, but by 19 to 28 in copper, TiN and AuAl₂, and in an earlier test by 38 in VN."}, "notes": ["The spectrum is that of independent particles, without local fields or spin–orbit coupling. The free electrons' damping isn't calculated, but taken as 0.1 eV. The transitions between bands are smeared by 0.1 eV, and their lifetimes, which would smooth peaks and dips, are left out.", "A reflectance is a flat surface's at normal incidence, and the colour is that of its mirror reflection in daylight. They and ε are means over polarisations. The film is free-standing and has that mean ε, and the sunlight is AM1.5G. The sphere is far smaller than the wavelength, and a value for a range is a mean over photon energy. The dip is the lowest clear local minimum from 390 to 750 nm, and its place is only rough.", "The lowest plasmon is taken as the first energy at which ε₁ rises through zero with an ε₂ under 2, or under 5 if that zero is sharp. The strongest peak of energy loss can lie far higher. Over 8 eV ε₁ often grazes zero, so the plasmon can be many eV wide, and another zero could have counted. Its energy hasn't been tested against measurement."], "caution": "The crystal's structure or ground state is in some doubt; see the notes after the results.", "structure": {"cell": {"a": 3.19, "c": 10.277}, "sites": [["Mg", "2d", "1/3", "2/3", 0.1266], ["Hf", "2d", "1/3", "2/3", 0.6168]], "relaxed_in": "r²SCAN", "starting_structure": "a calculated one from the Alexandria database"}, "values": {"unscreened_plasma_energy_of_free_electrons_eV": 3.34, "least_unscreened_plasma_energy_over_polarisations_eV": 2.17, "polarisation_of_plasmon_and_onset": "across c", "lowest_plasmon_eV": 14.88, "interband_onset_eV": null, "reflectance_percent": {"450 nm": 58, "550 nm": 64, "633 nm": 63, "650 nm": 62}, "permittivity_at_633_nm": {"ε1": -6.8, "ε2": 26}, "dip_in_reflectance": {"wavelength_nm": 440, "reflectance_percent": 58}, "interband_ε2": {"0.5 eV": 85, "0.75 eV": 48, "1 eV": 36, "1.25 eV": 33, "1.5 eV": 38, "2 eV": 26, "3 eV": 15, "5 eV": 5.3}, "plasmonic_quality_−ε1/ε2_at_633_nm": 0.26, "colour_CIELAB": {"L*": 84, "a*": 0, "b*": 4, "C*": 4}, "sunlight_absorbed_by_an_opaque_piece_percent": 36, "daylight_through_a_10_nm_film_percent": 21, "width_of_hyperbolic_range_eV": 0.0, "absorption_of_a_small_sphere_in_water_um2_per_um3": {"400 to 700 nm": 14, "700 to 1350 nm": 4.4}, "mean_interband_ε2_from_800_to_2500_nm": 44}, "ground_state": {"method": "r²SCAN", "program": "dft", "energy_above_hull_meV_per_atom": 45, "magnetic_order": "none"}, "notes_on_the_results": {"notes": ["The free electrons' plasma energy is 3.34 eV (3.8 across c and 2.2 along c). The plasmon is given for light polarised across c, where the crystal conducts best. That polarisation's ε₁ first rises through zero at 1.82 eV, but with an ε₂ of 23 that is too damped to count as a plasmon. The lowest zero that is sharp, or has little loss, is the plasmon at 14.88 eV.", "For light polarised across c, the ε₂ of the transitions between bands is already over 1 at 0.3 eV, the lowest energy that is looked at, so no onset is given. A clear window, in which it stays under 1 just above the plasmon, is looked for only where the plasmon lies under 5 eV.", "At 633 nm, by axis, ε is −1.1 + 25i across c and −18 + 28i along c. Depending on the polarisation, it reflects 58% across c and 72% along c, a contrast of 14 points.", "The absorption of a small sphere of it in water has no strong, clear peak between 0.5 and 5 eV, but rises to 116 μm² per μm³ by 5 eV. The sphere's plasmon needs ε₁ near −3.5 and a small ε₂.", "From 0.3 eV, the lowest energy that is looked at, to 1.52 eV, ε₁ is negative for one polarisation and positive for another, and that is the widest of several such stretches. But to count as hyperbolic it has to be larger in size than ε₂ in both, and no such range is 0.05 eV wide. Within that stretch it comes nearest at 0.72 eV, where ε is −40 + 58i across c and 32 + 45i along c.", "The remaining notes are on the crystal's structure and ground state.", "The crystal lies 45 meV per atom above another structure of this formula, one from Alexandria in space group P4/nmm."]}, "run_times": {"this_property": ["r²SCAN single point with independent-particle optics (4 atoms, 960 k-points, 74 bands, k·p interpolation between the k-points): 32 s on 4 vCPUs (AMD EPYC)."]}}